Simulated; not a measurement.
{"material": "Sb(0001) on YF₃(001) (β-YF₃ structure)", "family": "metal films on oxides and halides", "design": {"metal": "Sb(0001)", "substrate": "YF3(001)"}, "interface": "Sb(0001) on YF₃(001) (β-YF₃ structure)", "metal_structure": "α-arsenic", "model": "A clean film on a clean face, at 0 K. It is strained to a common cell with at least six of its atoms to a layer, and never to a smaller one or a multiple of that, even where the two lattices match, so it usually meets the face at many different sites. The work of adhesion is the work to part them, or twice the metal's surface energy if that is less. The contact angle follows from it by the Young–Dupré equation.", "method": "r²SCAN+rVV10 with PAW at 450 eV, in the DFT code. The learned potential PET-MAD searched for the face's reconstruction and the film's placing, and DFT relaxed the lowest that it found, with the ceramic's lower half held and the film's outer layers rigid. There is no dipole correction. Each material's crystal and surface energy, and an insulator's band edges, were calculated once beforehand, and aren't among this design's timed runs.", "check_against_measurements": {"summary": "The work of adhesion was compared with published wetting, mostly read at second hand (Harding 1970, Ogino 1973, Li 1992, Gladkikh 2015, and others). Nearly all is of liquid drops, whose works were divided by 0.78, the median ratio of the liquids' measured tensions to the calculated surface energies. On 46 pairs, changes were 0.73 J/m² off, against 0.84 for predicting none, but changes of substrate alone were no better than predicting none, and Fe, Co and Ni on silica came out about 1 J/m² too low. So the least change is supported only for a change of metal. A single contact angle, fitted to all pairs, does better, at 0.60. Pairs that reacted in the laboratory were left out, though some are allowed here, such as Ti on MgO. The angle was not scored, and the height and the barrier are unchecked. Three pairs that were found later, on Y₂O₃ and BaTiO₃, were missed by 0.4 to 0.6 J/m², and leave those figures nearly as they are. Only 16 of the listed crystals were compared, so the rest are unchecked, as are films of Sb, Bi and compounds.", "properties": {"work of adhesion": {"bar": "missed, with an error in a change of 0.73 J/m² where at most 0.45 was allowed, and 73% of signs right where 80% were needed", "least_change_taken_as_resolved": "0.8 J/m²"}}, "failed": {"a work of adhesion's change between two substrates": "an error in a change of 0.68 J/m², against a bar of 0.45 and 0.60 for predicting no change"}}, "known_limit": "The work to part is the strained film's, while the metal's surface energy is the unstrained one. The contact angle, the cap on the work of adhesion and any interface energy therefore mix the two, and may be biased where the strain changes the film's area by over 5%, as it does in this cell. The size of that bias wasn't calculated.", "warnings": ["To fit the cell, the film is strained by over 7% in one direction, far more than a thick film would hold. The work to part is that strained film's, while the metal's surface energy, which sets the contact angle and caps the work of adhesion, is the unstrained one."], "work_of_adhesion_J_per_m2": 0.32, "work_to_part_J_per_m2": 0.32, "work_to_part_before_sides_relax_J_per_m2": 0.36, "work_to_part_by_PET_MAD_J_per_m2": 0.19, "given_back_as_sides_relax_J_per_m2": {"film": 0.01, "ceramic": 0.02}, "contact_angle_degrees": 86, "metal_surface_energy_J_per_m2": 0.3, "ceramic_surface_energy_mean_of_both_faces_J_per_m2": 1.05, "first_layer_above_highest_ceramic_atom_angstrom": 2.49, "first_layer_to_nearest_ceramic_atom": {"Sb–F": {"least_angstrom": 3.15, "mean_angstrom": 3.35, "film_atoms": 6, "film_atoms_near_the_least": 5, "near_means_within_angstrom": 0.35}, "Sb–Y": {"least_angstrom": 3.45, "mean_angstrom": 3.94, "film_atoms": 6, "film_atoms_near_the_least": 3, "near_means_within_angstrom": 0.35}}, "in_the_top_angstrom_of_a_cell_of_the_bare_face": "3 F and 1 Y", "area_angstrom2": 87.0, "film_principal_strains": [-0.0196, -0.0877], "angle_as_laid_between_film_shortest_in_plane_bond_and_face_shortest_repeat_degrees": 0.0, "k_mesh": [4, 2, 1], "electron_barrier_with_HSE06_edges_eV": 4.5, "ceramic_HSE06_gap_on_its_mesh_eV": 10.32, "barrier_range_over_the_middle_atoms_eV": 1.25, "barrier_definition": "The bulk's HSE06 conduction edge, lined up on the electrostatic potential at the slab's middle atoms, less the slab's r²SCAN+rVV10 Fermi level. The range is the span of those atoms' line-ups. That span is between single sites of a thin, relaxed slab, and isn't the mean's error. In 173 test designs the innermost atoms alone moved the mean by at most about 0.25 eV.", "bulk_HSE06_and_r2SCAN_edges_seconds_on_16_CPUs": 31, "crystals": ["YF₃ is indexed in Pnma, with a = 6.364 Å, b = 6.838 Å, c = 4.347 Å, as DFT relaxed it. It started from the Crystallography Open Database's entry 4124705, which PET-MAD relaxed first.", "Sb is indexed in R-3m, with a = 4.328 Å, c = 11.344 Å, as DFT relaxed it. It started from the Crystallography Open Database's entry 9009655, which PET-MAD relaxed first."], "structure_relaxed_by_PET_MAD": {"cell_angstrom": [[0.0, 6.838, 0.0], [-12.729, 0.0, 0.0], [0.0, 0.0, 31.74]], "elements": ["F", "F", "F", "F", "F", "F", "Y", "Y", "Y", "Y", "F", "F", "F", "F", "F", "F", "F", "F", "F", "F", "F", "F", "Y", "Y", "Y", "Y", "F", "F", "F", "F", "F", "F", "F", "F", "F", "F", "F", "F", "Y", "Y", "Y", "Y", "F", "F", "F", "F", "F", "F", "F", "F", "F", "F", "F", "F", "Y", "Y", "Y", "Y", "F", "F", "F", "F", "F", "F", "Sb", "Sb", "Sb", "Sb", "Sb", "Sb", "Sb", "Sb", "Sb", "Sb", "Sb", "Sb", "Sb", "Sb", "Sb", "Sb", "Sb", "Sb", "Sb", "Sb", "Sb", "Sb", "Sb", "Sb", "Sb", "Sb", "Sb", "Sb", "Sb", "Sb", "Sb", "Sb", "Sb", "Sb", "Sb", "Sb"], "positions_angstrom": [[-3.843, 3.184, 5.501], [-10.208, 3.184, 5.501], [-3.842, 0.232, 5.5], [-10.207, 0.232, 5.5], [-6.093, 5.128, 6.167], [-12.457, 5.128, 6.167], [-2.383, 1.709, 6.3], [-8.748, 1.709, 6.3], [-3.988, 5.128, 6.665], [-10.352, 5.128, 6.665], [-0.283, 1.709, 6.825], [-6.647, 1.709, 6.825], [-2.026, 3.858, 6.897], [-8.39, 3.858, 6.897], [-2.026, 6.398, 6.897], [-8.39, 6.398, 6.897], [-5.208, 3.779, 8.04], [-11.573, 3.779, 8.04], [-5.208, 6.478, 8.039], [-11.573, 6.478, 8.039], [-3.347, 1.71, 8.199], [-9.711, 1.71, 8.199], [-0.738, 5.129, 8.245], [-7.102, 5.129, 8.245], [-5.532, 1.71, 8.853], [-11.897, 1.71, 8.853], [-3.043, 5.129, 8.955], [-9.408, 5.129, 8.955], [-1.056, 2.987, 9.094], [-7.421, 2.987, 9.094], [-1.056, 0.432, 9.094], [-7.421, 0.432, 9.094], [-4.222, 2.987, 10.274], [-10.578, 2.992, 10.276], [-4.223, 0.427, 10.267], [-10.573, 0.425, 10.279], [-6.135, 5.116, 10.426], [-12.479, 5.136, 10.426], [-2.368, 1.703, 10.509], [-8.73, 1.71, 10.532], [-3.903, 5.122, 11.096], [-10.254, 5.133, 11.12], [-0.154, 1.701, 11.166], [-6.52, 1.71, 11.163], [-2.002, 3.788, 11.291], [-8.376, 3.799, 11.322], [-2.008, 6.449, 11.271], [-8.361, 6.466, 11.337], [-5.167, 3.852, 12.53], [-11.533, 3.859, 12.518], [-5.182, 6.392, 12.493], [-11.528, 6.396, 12.546], [-3.403, 1.698, 12.535], [-9.819, 1.71, 12.579], [-0.776, 5.132, 12.632], [-7.12, 5.114, 12.684], [-5.503, 1.694, 13.062], [-11.928, 1.714, 13.088], [-2.88, 5.131, 13.196], [-9.192, 5.13, 13.29], [-0.71, 3.201, 13.841], [-7.074, 3.101, 13.807], [-0.766, 0.248, 13.769], [-7.013, 0.247, 13.89], [-8.47, 8.413, 16.254], [-6.255, 11.798, 16.311], [-12.477, 8.355, 16.476], [-10.542, 11.711, 16.31], [-16.915, 8.373, 16.277], [-14.723, 11.861, 16.276], [-8.408, 12.898, 17.864], [-6.303, 9.444, 17.891], [-12.607, 12.817, 18.004], [-10.431, 9.482, 18.104], [-16.869, 12.894, 17.917], [-14.754, 9.485, 17.828], [-8.381, 10.373, 20.948], [-6.26, 6.954, 20.948], [-12.624, 10.373, 20.948], [-10.503, 6.954, 20.948], [-16.867, 10.373, 20.948], [-14.746, 6.954, 20.948], [-8.381, 8.093, 22.458], [-6.26, 11.512, 22.458], [-12.624, 8.093, 22.458], [-10.503, 11.512, 22.458], [-16.867, 8.093, 22.458], [-14.746, 11.512, 22.458], [-8.381, 12.652, 24.73], [-6.26, 9.233, 24.73], [-12.624, 12.652, 24.73], [-10.503, 9.233, 24.73], [-16.867, 12.652, 24.73], [-14.746, 9.233, 24.73], [-8.381, 10.373, 26.24], [-6.26, 6.954, 26.24], [-12.624, 10.373, 26.24], [-10.503, 6.954, 26.24], [-16.867, 10.373, 26.24], [-14.746, 6.954, 26.24]]}, "structure_relaxed_by_DFT": {"cell_angstrom": [[0.0, 6.838, 0.0], [-12.729, 0.0, 0.0], [0.0, 0.0, 31.74]], "elements": ["F", "F", "F", "F", "F", "F", "Y", "Y", "Y", "Y", "F", "F", "F", "F", "F", "F", "F", "F", "F", "F", "F", "F", "Y", "Y", "Y", "Y", "F", "F", "F", "F", "F", "F", "F", "F", "F", "F", "F", "F", "Y", "Y", "Y", "Y", "F", "F", "F", "F", "F", "F", "F", "F", "F", "F", "F", "F", "Y", "Y", "Y", "Y", "F", "F", "F", "F", "F", "F", "Sb", "Sb", "Sb", "Sb", "Sb", "Sb", "Sb", "Sb", "Sb", "Sb", "Sb", "Sb", "Sb", "Sb", "Sb", "Sb", "Sb", "Sb", "Sb", "Sb", "Sb", "Sb", "Sb", "Sb", "Sb", "Sb", "Sb", "Sb", "Sb", "Sb", "Sb", "Sb", "Sb", "Sb", "Sb", "Sb"], "positions_angstrom": [[-3.843, 3.184, 5.501], [-10.208, 3.184, 5.501], [-3.842, 0.232, 5.5], [-10.207, 0.232, 5.5], [-6.093, 5.128, 6.167], [-12.457, 5.128, 6.167], [-2.383, 1.709, 6.3], [-8.748, 1.709, 6.3], [-3.988, 5.128, 6.665], [-10.352, 5.128, 6.665], [-0.283, 1.709, 6.825], [-6.647, 1.709, 6.825], [-2.026, 3.858, 6.897], [-8.39, 3.858, 6.897], [-2.026, 6.398, 6.897], [-8.39, 6.398, 6.897], [-5.208, 3.779, 8.04], [-11.573, 3.779, 8.04], [-5.208, 6.478, 8.039], [-11.573, 6.478, 8.039], [-3.347, 1.71, 8.199], [-9.711, 1.71, 8.199], [-0.738, 5.129, 8.245], [-7.102, 5.129, 8.245], [-5.532, 1.71, 8.853], [-11.897, 1.71, 8.853], [-3.043, 5.129, 8.955], [-9.408, 5.129, 8.955], [-1.056, 2.987, 9.094], [-7.421, 2.987, 9.094], [-1.056, 0.432, 9.094], [-7.421, 0.432, 9.094], [-4.226, 2.986, 10.254], [-10.58, 2.993, 10.256], [-4.227, 0.427, 10.252], [-10.58, 0.423, 10.26], [-6.135, 5.12, 10.393], [-12.484, 5.13, 10.398], [-2.369, 1.704, 10.507], [-8.732, 1.709, 10.53], [-3.908, 5.122, 11.091], [-10.256, 5.128, 11.118], [-0.156, 1.705, 11.144], [-6.518, 1.706, 11.135], [-2.011, 3.792, 11.266], [-8.375, 3.798, 11.301], [-2.014, 6.448, 11.256], [-8.367, 6.463, 11.315], [-5.174, 3.852, 12.493], [-11.538, 3.856, 12.495], [-5.184, 6.391, 12.472], [-11.534, 6.392, 12.512], [-3.411, 1.703, 12.501], [-9.825, 1.708, 12.534], [-0.784, 5.125, 12.622], [-7.129, 5.116, 12.679], [-5.512, 1.696, 13.048], [-11.932, 1.707, 13.078], [-2.898, 5.125, 13.162], [-9.213, 5.125, 13.243], [-0.745, 3.18, 13.761], [-7.09, 3.104, 13.749], [-0.775, 0.243, 13.723], [-7.043, 0.258, 13.824], [-8.492, 8.452, 16.274], [-6.251, 11.845, 16.282], [-12.471, 8.407, 16.491], [-10.535, 11.784, 16.353], [-16.897, 8.423, 16.223], [-14.696, 11.891, 16.279], [-8.382, 12.947, 17.868], [-6.294, 9.488, 17.835], [-12.616, 12.878, 18.017], [-10.426, 9.545, 18.112], [-16.857, 12.948, 17.854], [-14.766, 9.519, 17.809], [-8.38, 10.367, 20.883], [-6.258, 6.948, 20.883], [-12.623, 10.367, 20.883], [-10.501, 6.948, 20.883], [-16.866, 10.367, 20.883], [-14.744, 6.948, 20.883], [-8.38, 8.088, 22.393], [-6.258, 11.507, 22.393], [-12.623, 8.088, 22.393], [-10.501, 11.507, 22.393], [-16.866, 8.088, 22.393], [-14.744, 11.507, 22.393], [-8.38, 12.646, 24.664], [-6.258, 9.227, 24.664], [-12.623, 12.646, 24.664], [-10.501, 9.227, 24.664], [-16.866, 12.646, 24.664], [-14.744, 9.227, 24.664], [-8.38, 10.367, 26.174], [-6.258, 6.948, 26.174], [-12.623, 10.367, 26.174], [-10.501, 6.948, 26.174], [-16.866, 10.367, 26.174], [-14.744, 6.948, 26.174]]}, "run_times": ["search of a film's placings with PET-MAD (100 atoms): 113 s on 16 vCPUs (AMD EPYC).", "r²SCAN+rVV10 relaxation of a slab, 5 runs (36 to 100 atoms): 42 to 282 s each on 16 vCPUs (AMD EPYC, Intel Xeon).", "r²SCAN+rVV10 levels of a slab (100 atoms): 53 s on 16 vCPUs (AMD EPYC)."]}